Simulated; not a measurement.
{"film": "Co", "face": "Co(0001)", "precursor": "Co(acac)3", "co_reactants": ["(CH3)3CNH2"], "abbreviations": {"Hacac": "acetylacetone (enol), C5H8O2", "acac": "acetylacetonate, C5H7O2"}, "about": "A calculated cycle of thermal atomic layer deposition (ALD), in growth on one face of the film itself, so it says nothing of nucleation on another material. Its values are calculated, and use a measurement only where they say so. The precursor and the process may never have been tried, and volatility wasn't calculated. * marks an adsorbed species, (g) a gas and (s) a solid. Formulas show which atoms are joined, and no multiple bonds.", "caveat": "In rev-vdW-DF2's tests of this slab with Cl, CO and an adatom, a finer k-mesh than the energies' moved an energy of adsorption by up to 0.02 eV (1.2%), a wider cell (where the site was the same) by 0.01 eV (0.7%), and more held layers by 0.02 eV (0.9%), where the percentages are of those energies' mean size. r²SCAN+rVV10 makes the clean slab a stronger magnet than rev-vdW-DF2 does (1.80 μB an atom against 1.67), and can stand apart on it: counted from CH₄ and H₂, it puts a C atom 0.67 eV higher, against at most 0.13 on the pure metals without spin.", "series": ["Thermal ALD on Co(0001) with (CH3)3CNH2, in which the metal's precursor changes", "Thermal ALD on Co(0001) from Co(acac)3, in which the co-reactant changes", "Thermal ALD from Co(acac)3 and (CH3)3CNH2, in which the film or its face changes"], "conditions": "Co(acac)3 at 10 Pa for 2 s, then (CH3)3CNH2 at 100 Pa for 10 s, each followed by 5 s in vacuum.", "method": {"slab": "The slab was cut from the crystal at rev-vdW-DF2's lattice (a = 2.478, c = 4.003 Å), and is 6.0 Å thick, with its lowest 50% of atoms held. It's a magnet in rev-vdW-DF2, with up to 1.7 μB on an atom, and the learned potentials that proposed its structures take no spin.", "dft": "Plane-wave PAW DFT in our DFT code. Each adsorbed fragment and each step was calculated alone on a slab about 11 to 14 Å wide. Learned potentials proposed poses and paths, and rev-vdW-DF2 gave the structures and the adsorbates' harmonic vibrations. r²SCAN+rVV10, optB88-vdW and RPBE are single points on those. optB88-vdW is close kin to rev-vdW-DF2, so their agreement shows little. RPBE has no dispersion, and can leave a molecule unbound on those structures, which acts as a false barrier to its landing, so its kinetics means little for bulky precursors.", "network": "The steps were listed by rule: the loss of each ligand, the scissions of small fragments, chosen transfers of H and of ligands, and the ways to volatile products. A step outside that list may be faster. A metal complex or silane that any of our cycles doses is taken only in the pose in which it lands, even where a step makes it on the face. Some have a form that is lower by 0.2 to about 2 eV, so such a step can be far too slow. A larger ligand breaks down only by the one or two routes that a rough search with the learned potential PET-MAD found easiest, and takes H in one order. That choice matters: for one Ru precursor, adding other cycles' carbon fragments cut the growth 7 to 600 times, and the precursor's own deposition thousands of times.", "rates": "Harmonic transition-state theory, on the adsorbates' own modes less a saddle's lowest, with those under 50 cm⁻¹ raised to that, and ideal gases with their full entropy. There's no tunnelling, and equivalent paths count once. Diffusion and a molecule's landing in its adsorbed state are assumed to have no barrier. An atom joins or leaves a solid, with no barrier, as a bare adatom. On a flat face a lone one usually lies well above the solid, so the last ligand may leave more easily at a real step or island. A metal atom can also do so with one of the face's O, as at a kink, and in a further run with one halogen. Either can give etching, which may or may not be real. Where DFT's layers of a compound film's own elements, or of Al or Zn, gather into islands, atoms also pass straight between those and the solids, which can speed etching as well as growth, though a step's values are a lone adatom's. Other atoms first have to leave theirs.", "simulation": "Our own mean-field rate equations, with 15 sites a nm² and nothing fitted to measurements, ran from the clean face for up to 100 cycles. Residues can go on building up for thousands, so even a growth that isn't marked as still changing may later fall, or stop. By-products never return, one with a metal, Si or B but no C or H leaves no faster than its vapour pressure in that functional allows (where it isn't also a reactant, and the calculated solids and 100 Pa of O2 can make it up; RPBE's is often many powers of ten above the others', and can give false etching), and the face keeps its structure. In a cycle, residues stay on top and block the face, and a solid that their chemical potentials favour is only noted. The precursor was also run by itself, on the steps that all its cycles on this face share, and once more with its metal's carbides, nitrides, oxides and phosphides free to grow and one atomic layer of the film within reach. Any carbon of its own can also become graphite, with no barrier, in a third such run, and in no other. In those three its own O, and its N except on a nitride, are crowded as its other fragments are. No other solid has a surface of its own, so the model can miss the growth of an oxide that ends a real window. The cycles ended sooner only where they repeated exactly, or were very slow to integrate. Any others are marked as still changing if their deposit varied by over 5% plus 0.005 atoms a nm² in the last 30, unless they swing. A swing's mean can depend on the time steps. Bare foreign adatoms that are under 1e-20 a site name no solid, unless the face also holds islands of them, or bare carbon chains.", "crowding": "A fragment's binding weakens as in DFT's layers of it, or of one with the same two or more atoms other than H, and steeply beyond the densest, which a small cell can make too sharp for a large ligand. Any other, and NH3, is raised by the layer's spreading pressure times its van der Waals footprint, and if it's volatile by at most its binding. Any attraction in DFT's layers is left out, unless single atoms gather into islands. A gas with a calculated vapour pressure counts as volatile above 1e-4 Pa, a sharp switch that can itself start or stop the growth. Only this cycle's own layers lend their curves, so another cycle on this face may crowd the same fragment differently. A molecule that may lie on top of the layer takes almost no room, so one that evaporates slowly can pile up past a layer. A metal complex's saddle is raised as its reactants are, and any other by the mean of its two sides. There are no hydrogen bonds between unlike species, so NH3 and H2O are hindered too much. In 5678 of our rev-vdW-DF2 calculations of a fragment or a saddle in a layer of another, made after this rule was chosen, the mean rise was 0.52 eV, and 0.80 eV by this rule, whose mean error was 0.50 eV (77% of the rises' mean size). 40% of those layers were of O, CO, Cl or F, and 75% on pure metals. A full layer can jam, since a step's products need their whole size in it, which can give a false lack of growth. Growth can be very sensitive to those sizes: making one residue 7% smaller cut one cycle's a hundredfold, and giving fragments that differ only in H their own sizes, in place of one, moved some onsets by over 200 K, in several functionals alike. The model also assumes that H crowds only H, that bare metal atoms crowd only each other, that a co-reactant's own O, N, halogen, Si, B, Al or Zn species crowd only each other (but for O beside a halide or oxide precursor), and that all the rest crowd each other. In DFT's layers those groups do crowd each other. The assumption stands in for a real layer's defects and for reactions on top of it, so the groups' amounts can add up to more than a real face holds. One further run has a single group. Where a layer was calculated in two cells, and its lone fragment binds more strongly in the wider one than in the narrower, that gain is left out, as is any smaller repulsion."}, "checks_against_measurements": ["This model missed our pass mark against published processes (70% of each outcome right, and temperatures within 50 K, better than guessing their median and 75% in order). So did an earlier version, whose cases guided its changes. It ran at its own doses, on flat faces, and is fitted to no case, but wasn't built blind to any. Growth counted, self-limited or not, at any temperature that the paper tried, unless one foreign solid stayed favoured. The figures are rev-vdW-DF2's. Its new cases are too few for a pass. Of 6 processes that grew the metal, it grew it in 3, but all of those are just old cases with one more dose. In 6 that grew an oxide or a nitride, it grew no metal, but nothing else either. For 7 precursors, its temperatures of decomposition were a mean 219 K from the published ones (42% of the absolute temperature; +162 K with its sign), or 120 K (23%; +40 K) if their carbon can become graphite, against 85 K for guessing their median. Many of the published ones are only upper bounds, and one is disputed. On the old cases, which are no test of the changes, it grew the metal in 19 of the 24 that did (RPBE in 4, and rev-vdW-DF2 in 2 if every adsorbate crowds every other), and wrongly in 3 of the 11 that didn't. It was off by 78 K (16%; +58 K) in 18 lowest reported temperatures of growth, against 47 K for guessing, and by 267 K (50%; +255 K) in 8 of decomposition, or 126 K (24%; +37 K) with graphite, against 86 K. Temperatures outside 50 to 650 °C count as those ends, and without graphite 9 of the 15 precursors didn't decompose below 650 °C. Most of the processes that grew the metal burn the ligands of Ru, Rh or Ir, and none confirms the model's growth from a chloride, or of a silicide or an aluminide.", "The model also missed our pass mark on published processes for Co, Cu, Ni, Pt, W and four nitrides, with no silicide or aluminide among them. They were listed beforehand, but the model was then changed after runs on closely related cycles, and a few weren't calculated. In rev-vdW-DF2 it grew the metal in 13 of 15 that did (7 if every adsorbate crowds every other, and 4 in RPBE), though two of those were only a Cu precursor's own decomposition. The count stayed at 13 until more of nitrogen's steps were added, which made it 14, but that came after these results had been seen, so the gain is no test. It grew the metal in just 2 of 12 more that had been set aside as poorer tests. It grew a conducting nitride in 2 of 10 that did, and only from 450 °C. Of 28 that gave an oxide, another nitride or nothing, it wrongly grew the conductor in 11 (4 with that crowding), and nothing in 14. With O₂ or O₃ as the only co-reactant, all 12 processes of Co, Cu, Ni and W really gave oxides, but it gave the metal in 7. It was off by a mean 122 K (23% of the absolute temperature; +89 K with its sign) in 11 lowest reported temperatures of growth, most of all on the nitrides, against 79 K for guessing their median. In 11 temperatures of decomposition, many only bounds and none on Cu or Ni, it was off by 264 K (51%; +264 K), or 135 K (26%; +84 K) with graphite, against 66 K. Those figures count as 650 °C the 2 that didn't grow below that, and the 7 that didn't decompose (1 with graphite).", "Against the tabulated enthalpies of 26 whole reactions of 12 precursors (halides, carbonyls and RuO₄), for each molecule of precursor, the mean absolute error was 1.57 eV (47% of the mean size) in rev-vdW-DF2, 1.59 (47%) in r²SCAN+rVV10, 1.94 (57%) in optB88-vdW and 1.76 (52%) in RPBE. Every one was too far uphill in every method, so the methods' spread doesn't show this error. VASP repeated three of them in all but RPBE, and was a further 0.05 to 0.36 eV uphill (2% to 13% of the error). In rev-vdW-DF2, 93 differences between them of over 0.3 eV (5.1 on average) were 15% off, and 95% had the right sign. So rev-vdW-DF2 missed our pass mark (0.5 eV and 15%). For 3 that burn two precursors' ligands, the mean absolute error was 5.53 eV (8.9% of the mean size) in rev-vdW-DF2, 4.46 (7.1%) in r²SCAN+rVV10, 5.67 (9.1%) in optB88-vdW and 4.88 (7.8%) in RPBE. So rev-vdW-DF2 missed our pass mark (the same).", "Against 15 barriers of small molecules on Ru, Rh, Ir and NiAl, derived from measurements (three are those of functionals that match molecular beams, one of them RPBE), the mean absolute error was 0.41 eV (46% of the mean size) in rev-vdW-DF2, 0.50 (55%) in r²SCAN+rVV10, 0.35 (39%) in optB88-vdW and 0.16 (18%) in RPBE. On average rev-vdW-DF2 put the 7 from the gas 0.56 eV (77%) too low, the 5 splittings on the surface 0.29 eV (31%) too low and the 3 recombinations 0.28 eV (22%) too high. In rev-vdW-DF2, 29 differences between them of over 0.2 eV (0.87 on average) were 58% off, and 86% had the right sign. So rev-vdW-DF2 missed our pass mark (0.2 eV and 25%, with differences under 50% off and 85% right in sign). RPBE met it. Trends between faces are barely tested. No measured case had a halogen, a precursor or a large ligand, or was on Mo or a silicide.", "Against 9 binding energies of H, O and small molecules on Ru, Rh and Ir, derived from measurements, the mean absolute error was 0.33 eV (29% of the mean size) in rev-vdW-DF2, 0.49 (43%) in r²SCAN+rVV10, 0.33 (29%) in optB88-vdW and 0.29 (25%) in RPBE. In rev-vdW-DF2, all of them were too strong. RPBE's error is mostly that of NH₃ and two alkanes, which it binds too weakly or not at all. In rev-vdW-DF2, 7 differences between them of over 0.2 eV (0.61 on average) were 25% off, and 100% had the right sign. So rev-vdW-DF2 missed our pass mark (0.2 eV and 25%, with differences under 50% off and 85% right in sign). Trends between faces are barely tested. No measured case had a halogen, a precursor or a large ligand, or was on Mo or a compound."], "this_network": {"fragments": 96, "steps": {"with a saddle": 141, "with no saddle on their lowest proposed path": 4, "with an estimated top": 6, "left out for want of a value": 1}, "layers": 17, "left_out": ["CH3NH2* → CH3* + NH2*"]}, "how_steps_are_given": "Each functional's list is the reaction energy and the barrier (electronic, in eV), and log10 of the rate constant per second at 200, 300 and 400 °C. All are for the bare face, and count from reactants that lie apart, so crowding changes them. A rate is the constant times each reactant's coverage, and a landing's is for one site at its dose's pressure. The bonds and the prefactor are rev-vdW-DF2's, and the prefactor goes with the electronic barrier at 300 °C. The lists of fastest steps rank only scissions, chosen transfers and desorption, and not additions or most other reverse steps, which may be faster.", "cycle": {"simulation": "rev-vdW-DF2's at 400 °C", "outcome": "no growth of Co, with solid C favoured", "route": "A closed route for one unit of film, which doesn't run at any useful rate. It's pieced together from the commonest steps in any of that simulation's cycles, with a preference for taking up a co-reactant and for ordinary by-products.", "net": {"reaction": "Co(acac)3(g) + 3 (CH3)3CNH2(g) → Co(s) + 3 CH3C(CH2)NH2(g) + 3 OCHCHCO(g) + 9/2 C2H6(g)", "electronic energy, and free energy at 200, 300 and 400 °C with each gas at 1 bar, in eV": {"rev-vdW-DF2": [7.13, 1.08, -0.06, -1.17], "r²SCAN+rVV10": [8.24, 2.19, 1.05, -0.07], "optB88-vdW": [7.27, 1.22, 0.08, -1.04], "RPBE": [4.22, -1.84, -2.97, -4.09]}, "agreement": "The functionals disagree on the sign at 300 °C, where they differ by up to 4.02 eV, or 387% of its mean size.", "by_other_methods": {"about": "Enthalpy at 298 K, partly from measurement. The gases and the solid's free atoms are in each method, in Gaussians, with rev-vdW-DF2's vibrations. The atoms condense by their elements' measured enthalpies of sublimation (CRC Handbook, 2000), and a compound forms from its elements in rev-vdW-DF2. It has no spin–orbit coupling, whose lowering of a heavy atom would put deposition further downhill. No rate or simulation uses it. Against the tabulated enthalpies of 12 reductions of gaseous halides and oxides by H₂, the mean absolute error was 0.46 eV (20% of the mean size) in ωB97M-V, 0.55 (23%) in ωB97M(2) and 0.35 (15%) in CCSD(T). So ωB97M-V missed our pass mark (0.5 eV and 15%). On the 26 reactions by which the slabs' methods were checked, the mean absolute error was 0.72 eV (21% of the mean size) in ωB97M-V, 0.85 (25%) in ωB97M(2) and 0.32 (9.4%) in CCSD(T). On the 3 that burn ligands, the mean absolute error was 1.68 eV (2.7% of the mean size) in ωB97M-V, 1.68 (2.7%) in ωB97M(2) and 0.32 (2.1%) in CCSD(T) (on the 1 that gave a value). No scored case had Rh or Ir. The double hybrid ωB97M(2) can break down on Ni and Co complexes: it gives 4.0 eV for Ni(CO)4 → Ni + 4 CO, over twice CCSD(T)'s 1.9. No scored case had Co.", "enthalpy_at_25_°C_eV": {"ωB97M-V": 6.68, "ωB97M(2)": 7.7}}}, "doses": [{"dose": "Co(acac)3", "sum": "Co(acac)3(g) + 12 CHCC* → Co(s) + 3 OCHCHCO(g) + 9/2 C2H6(g) + 33 C*", "steps": [{"step": "Co(acac)3(g) → Co(acac)3*", "rev-vdW-DF2": [-2.61, 0.0, 3.6, 3.6, 3.6], "r²SCAN+rVV10": [-3.41, 0.0, 3.6, 3.6, 3.6], "optB88-vdW": [-2.55, 0.0, 3.6, 3.6, 3.6], "RPBE": [1.96, 1.96, -24.6, -21.2, -18.7]}, {"step": "Co(acac)3* → Co(acac)2* + acac*", "note": "Its lowest proposed path only rose, with no saddle, so the barrier is a lower bound for that path.", "rev-vdW-DF2": [-0.54, 0.28, 9.9, 10.4, 10.7], "r²SCAN+rVV10": [-0.17, 0.4, 8.6, 9.3, 9.8], "optB88-vdW": [-0.4, 0.27, 10.0, 10.5, 10.8], "RPBE": [-0.06, 0.15, 11.2, 11.5, 11.7], "log10_prefactor": 12.8}, {"step": "Co(acac)2* → Co(CH3C(O)CHC(CH2)O)(acac)* + H*", "rev-vdW-DF2": [-0.37, 0.32, 10.5, 10.9, 11.2], "r²SCAN+rVV10": [-0.37, 0.38, 9.9, 10.4, 10.7], "optB88-vdW": [-0.29, 0.43, 9.4, 10.0, 10.4], "RPBE": [-0.11, 0.6, 7.6, 8.5, 9.1], "bonds_at_the_saddle": "C–H 1.46 Å", "log10_prefactor": 13.7}, {"step": "Co(CH3C(O)CHC(CH2)O)(acac)* → Co(acac)* + CH3C(O)CHC(CH2)O*", "note": "Its lowest proposed path only rose, with no saddle, so the barrier is a lower bound for that path.", "rev-vdW-DF2": [0.42, 0.75, 6.0, 7.2, 8.1], "r²SCAN+rVV10": [0.27, 0.29, 10.9, 11.3, 11.6], "optB88-vdW": [0.57, 0.84, 5.0, 6.5, 7.5], "RPBE": [0.26, 0.73, 6.1, 7.4, 8.2], "log10_prefactor": 13.8}, {"step": "Co(acac)* → Co(CH3C(O)CHC(CH2)O)* + H*", "rev-vdW-DF2": [-0.4, 0.44, 9.1, 9.8, 10.3], "r²SCAN+rVV10": [-0.47, 0.38, 9.8, 10.4, 10.8], "optB88-vdW": [-0.26, 0.45, 9.0, 9.7, 10.2], "RPBE": [-0.11, 0.32, 10.4, 10.9, 11.2], "bonds_at_the_saddle": "C–H 1.44 Å", "log10_prefactor": 13.7}, {"step": "Co(CH3C(O)CHC(CH2)O)* → Co* + CH3C(O)CHC(CH2)O*", "rev-vdW-DF2": [0.38, 0.68, 4.9, 6.2, 7.1], "r²SCAN+rVV10": [0.38, 0.38, 8.3, 9.0, 9.5], "optB88-vdW": [0.34, 0.62, 5.5, 6.7, 7.5], "RPBE": [0.35, 0.68, 4.8, 6.1, 7.0], "bonds_at_the_saddle": "Co–O 2.65 Å", "log10_prefactor": 12.1}, {"step": "acac* → CH3C(O)CHC(CH2)O* + H*", "rev-vdW-DF2": [-0.12, 0.85, 5.8, 7.1, 8.1], "r²SCAN+rVV10": [-0.06, 0.93, 4.9, 6.4, 7.5], "optB88-vdW": [0.0, 0.94, 4.8, 6.3, 7.4], "RPBE": [0.15, 1.02, 3.9, 5.6, 6.8], "bonds_at_the_saddle": "C–H 1.54 Å", "log10_prefactor": 14.6}, {"step": "CH3C(O)CHC(CH2)O* → CH2C(O)CHC(CH2)O* + H*", "times": "3", "rev-vdW-DF2": [-0.13, 0.78, 6.0, 7.2, 8.1], "r²SCAN+rVV10": [-0.29, 0.96, 4.1, 5.7, 6.8], "optB88-vdW": [-0.01, 0.84, 5.4, 6.7, 7.7], "RPBE": [0.14, 0.9, 4.7, 6.2, 7.2], "bonds_at_the_saddle": "C–H 1.51 Å", "log10_prefactor": 14.1}, {"step": "CH2C(O)CHC(CH2)O* → CH2C(O)CHC(CH)O* + H*", "times": "3", "rev-vdW-DF2": [0.21, 0.79, 6.2, 7.5, 8.4], "r²SCAN+rVV10": [0.13, 0.98, 4.2, 5.8, 7.0], "optB88-vdW": [0.27, 0.86, 5.5, 6.9, 7.8], "RPBE": [0.32, 0.91, 4.9, 6.4, 7.5], "bonds_at_the_saddle": "C–H 1.76 Å", "log10_prefactor": 14.5}, {"step": "CH2C(O)CHC(CH)O* → CH2C(O)CHC(C)O* + H*", "times": "3", "rev-vdW-DF2": [0.07, 0.61, 7.7, 8.7, 9.4], "r²SCAN+rVV10": [0.25, 0.79, 5.8, 7.1, 8.0], "optB88-vdW": [0.12, 0.66, 7.1, 8.2, 9.0], "RPBE": [0.15, 0.7, 6.7, 7.8, 8.7], "bonds_at_the_saddle": "C–H 1.65 Å", "log10_prefactor": 14.0}, {"step": "CH2C(O)CHC(C)O* → CC(O)CHCO* + CH2*", "times": "3", "rev-vdW-DF2": [0.73, 0.98, 3.9, 5.6, 6.8], "r²SCAN+rVV10": [1.36, 1.36, -0.2, 2.2, 3.9], "optB88-vdW": [0.77, 1.02, 3.5, 5.2, 6.5], "RPBE": [0.57, 1.0, 3.7, 5.4, 6.6], "bonds_at_the_saddle": "C–C 2.04 Å", "log10_prefactor": 14.2}, {"step": "CC(O)CHCO* → OCCHCO* + C*", "times": "3", "rev-vdW-DF2": [-0.1, 0.62, 6.8, 7.9, 8.6], "r²SCAN+rVV10": [0.21, 0.81, 4.8, 6.2, 7.2], "optB88-vdW": [-0.12, 0.62, 6.8, 7.9, 8.6], "RPBE": [0.04, 0.74, 5.5, 6.8, 7.7], "bonds_at_the_saddle": "C–C 1.92 Å", "log10_prefactor": 13.3}, {"step": "CHCC* → C2* + CH*", "times": "12", "rev-vdW-DF2": [0.15, 1.06, 1.6, 3.6, 4.9], "r²SCAN+rVV10": [0.31, 1.14, 0.8, 2.8, 4.3], "optB88-vdW": [0.1, 1.03, 1.9, 3.8, 5.1], "RPBE": [0.17, 1.09, 1.3, 3.3, 4.7], "bonds_at_the_saddle": "C–C 2.19 Å", "log10_prefactor": 12.9}, {"step": "C2* → 2 C*", "times": "15/2", "rev-vdW-DF2": [0.29, 1.45, -2.0, 0.7, 2.5], "r²SCAN+rVV10": [1.29, 2.15, -9.4, -5.5, -2.7], "optB88-vdW": [0.31, 1.49, -2.4, 0.3, 2.2], "RPBE": [0.58, 1.64, -4.0, -1.0, 1.1], "bonds_at_the_saddle": "C–C 1.90 Å", "log10_prefactor": 13.4}, {"step": "CH2* → CH* + H*", "times": "3", "rev-vdW-DF2": [-0.38, 0.19, 11.6, 11.9, 12.1], "r²SCAN+rVV10": [-0.24, 0.37, 9.7, 10.3, 10.7], "optB88-vdW": [-0.37, 0.22, 11.3, 11.6, 11.8], "RPBE": [-0.31, 0.25, 11.0, 11.4, 11.6], "bonds_at_the_saddle": "C–H 1.58 Å", "log10_prefactor": 13.5}, {"step": "CH* → C* + H*", "times": "15", "rev-vdW-DF2": [0.28, 1.03, 3.3, 5.1, 6.3], "r²SCAN+rVV10": [0.4, 1.22, 1.3, 3.4, 4.9], "optB88-vdW": [0.33, 1.09, 2.7, 4.5, 5.9], "RPBE": [0.44, 1.2, 1.6, 3.6, 5.1], "bonds_at_the_saddle": "C–H 1.66 Å", "log10_prefactor": 14.2}, {"step": "OCCHCO* + H* → OCHCHCO*", "times": "3", "rev-vdW-DF2": [0.25, 0.52, 7.6, 8.5, 9.2], "r²SCAN+rVV10": [0.02, 0.53, 7.4, 8.4, 9.1], "optB88-vdW": [0.18, 0.54, 7.4, 8.4, 9.1], "RPBE": [0.27, 0.53, 7.4, 8.4, 9.1], "bonds_at_the_saddle": "C–H 1.54 Å", "log10_prefactor": 13.1}, {"step": "OCHCHCO* → OCHCHCO(g)", "times": "3", "rev-vdW-DF2": [2.09, 2.09, -2.7, 1.0, 3.7], "r²SCAN+rVV10": [2.39, 2.39, -6.0, -1.6, 1.4], "optB88-vdW": [2.01, 2.01, -1.9, 1.7, 4.2], "RPBE": [0.44, 0.44, 13.0, 13.1, 13.1], "log10_prefactor": 19.4}, {"step": "C2* + H* → CHC*", "times": "9/2", "rev-vdW-DF2": [-0.48, 0.74, 5.9, 7.3, 8.3], "r²SCAN+rVV10": [-0.34, 0.94, 3.8, 5.6, 6.8], "optB88-vdW": [-0.49, 0.76, 5.7, 7.1, 8.1], "RPBE": [-0.53, 0.78, 5.5, 7.0, 8.0], "bonds_at_the_saddle": "C–H 1.69 Å", "log10_prefactor": 13.9}, {"step": "CHC* + H* → CH2C*", "times": "9/2", "rev-vdW-DF2": [0.21, 0.86, 4.0, 5.7, 6.8], "r²SCAN+rVV10": [0.42, 0.95, 3.1, 4.8, 6.1], "optB88-vdW": [0.1, 0.89, 3.8, 5.5, 6.6], "RPBE": [0.03, 0.87, 3.9, 5.6, 6.7], "bonds_at_the_saddle": "C–H 1.37 Å", "log10_prefactor": 13.2}, {"step": "CH2C* + H* → CH3C*", "times": "9/2", "rev-vdW-DF2": [-0.16, 0.52, 7.4, 8.4, 9.1], "r²SCAN+rVV10": [-0.04, 0.63, 6.2, 7.4, 8.2], "optB88-vdW": [-0.21, 0.55, 7.0, 8.1, 8.8], "RPBE": [-0.34, 0.55, 7.1, 8.1, 8.8], "bonds_at_the_saddle": "C–H 1.57 Å", "log10_prefactor": 13.0}, {"step": "CH3C* + H* → CH3CH*", "times": "9/2", "rev-vdW-DF2": [0.59, 0.67, 5.6, 6.9, 7.8], "r²SCAN+rVV10": [0.49, 0.7, 5.3, 6.6, 7.6], "optB88-vdW": [0.58, 0.69, 5.4, 6.8, 7.7], "RPBE": [0.54, 0.66, 5.7, 7.0, 7.9], "bonds_at_the_saddle": "C–H 1.49 Å", "log10_prefactor": 12.8}, {"step": "CH3CH* + H* → C2H5*", "times": "9/2", "rev-vdW-DF2": [0.19, 0.61, 6.5, 7.7, 8.5], "r²SCAN+rVV10": [-0.13, 0.59, 6.7, 7.9, 8.7], "optB88-vdW": [0.16, 0.61, 6.5, 7.7, 8.5], "RPBE": [0.16, 0.61, 6.5, 7.7, 8.5], "bonds_at_the_saddle": "C–H 1.62 Å", "log10_prefactor": 13.1}, {"step": "C2H5* + H* → C2H6*", "times": "9/2", "rev-vdW-DF2": [0.03, 0.85, 4.4, 6.1, 7.3], "r²SCAN+rVV10": [0.24, 1.13, 1.5, 3.7, 5.3], "optB88-vdW": [-0.17, 0.75, 5.5, 7.0, 8.1], "RPBE": [-0.6, 0.6, 7.1, 8.4, 9.2], "bonds_at_the_saddle": "C–H 1.61 Å", "log10_prefactor": 13.6}, {"step": "C2H6* → C2H6(g)", "times": "9/2", "rev-vdW-DF2": [0.23, 0.23, 11.8, 12.1, 12.3], "r²SCAN+rVV10": [0.29, 0.29, 11.2, 11.6, 11.8], "optB88-vdW": [0.29, 0.29, 11.2, 11.6, 11.8], "RPBE": [-0.16, 0.0, 13.0, 13.1, 13.1], "log10_prefactor": 14.1}, {"step": "Co* → Co(s)", "reaction_energy_eV": {"rev-vdW-DF2": -1.03, "r²SCAN+rVV10": -0.95, "optB88-vdW": -0.98, "RPBE": -0.94}}]}, {"dose": "(CH3)3CNH2", "sum": "3 (CH3)3CNH2(g) + 33 C* → 3 CH3C(CH2)NH2(g) + 12 CHCC*", "steps": [{"step": "(CH3)3CNH2(g) → (CH3)3CNH2*", "times": "3", "rev-vdW-DF2": [-1.14, 0.0, 5.0, 4.9, 4.9], "r²SCAN+rVV10": [-1.28, 0.0, 5.0, 4.9, 4.9], "optB88-vdW": [-1.21, 0.0, 5.0, 4.9, 4.9], "RPBE": [-0.12, 0.0, 1.3, 1.3, 1.3]}, {"step": "(CH3)3CNH2* → CH3C(CH2)(CH3)NH2* + H*", "times": "3", "rev-vdW-DF2": [0.1, 0.83, 5.0, 6.2, 7.2], "r²SCAN+rVV10": [0.05, 0.93, 3.9, 5.4, 6.4], "optB88-vdW": [0.23, 0.94, 3.8, 5.3, 6.4], "RPBE": [0.54, 1.17, 1.4, 3.3, 4.7], "bonds_at_the_saddle": "C–H 1.58 Å", "log10_prefactor": 13.6}, {"step": "CH3C(CH2)(CH3)NH2* → CH3C(CH)(CH3)NH2* + H*", "times": "3", "rev-vdW-DF2": [-0.27, 0.39, 10.2, 10.7, 11.1], "r²SCAN+rVV10": [-0.14, 0.55, 8.5, 9.3, 9.9], "optB88-vdW": [-0.2, 0.46, 9.4, 10.1, 10.6], "RPBE": [-0.13, 0.52, 8.8, 9.5, 10.1], "bonds_at_the_saddle": "C–H 1.61 Å", "log10_prefactor": 14.2}, {"step": "CH3C(CH)(CH3)NH2* → CH3C(C)(CH3)NH2* + H*", "times": "3", "rev-vdW-DF2": [-0.26, 0.28, 11.1, 11.5, 11.8], "r²SCAN+rVV10": [-0.13, 0.49, 8.8, 9.6, 10.2], "optB88-vdW": [-0.23, 0.31, 10.8, 11.2, 11.5], "RPBE": [-0.2, 0.38, 10.0, 10.6, 11.0], "bonds_at_the_saddle": "C–H 1.62 Å", "log10_prefactor": 14.0}, {"step": "CH3C(C)(CH3)NH2* → CH3C(C)(CH2)NH2* + H*", "times": "3", "rev-vdW-DF2": [0.3, 1.18, 1.5, 3.4, 4.8], "r²SCAN+rVV10": [0.29, 1.27, 0.5, 2.6, 4.1], "optB88-vdW": [0.44, 1.29, 0.4, 2.5, 4.0], "RPBE": [0.67, 1.43, -1.1, 1.2, 2.9], "bonds_at_the_saddle": "C–H 1.61 Å", "log10_prefactor": 13.8}, {"step": "CH3C(C)(CH2)NH2* → CH3C(CH2)NH2* + C*", "times": "3", "rev-vdW-DF2": [0.03, 0.58, 7.0, 8.0, 8.7], "r²SCAN+rVV10": [0.23, 0.75, 5.2, 6.5, 7.4], "optB88-vdW": [0.04, 0.62, 6.5, 7.6, 8.4], "RPBE": [0.18, 0.76, 5.0, 6.4, 7.3], "bonds_at_the_saddle": "C–C 2.01 Å", "log10_prefactor": 13.1}, {"step": "CH3C(CH2)NH2* → CH3C(CH2)NH2(g)", "times": "3", "rev-vdW-DF2": [1.53, 1.53, 2.5, 5.3, 7.2], "r²SCAN+rVV10": [1.63, 1.63, 1.5, 4.5, 6.5], "optB88-vdW": [1.43, 1.43, 3.6, 6.2, 8.0], "RPBE": [0.12, 0.12, 13.0, 13.1, 13.1], "log10_prefactor": 18.8}, {"step": "C* + H* → CH*", "times": "12", "rev-vdW-DF2": [-0.28, 0.75, 5.6, 7.0, 8.0], "r²SCAN+rVV10": [-0.4, 0.82, 4.9, 6.4, 7.5], "optB88-vdW": [-0.33, 0.76, 5.5, 7.0, 8.0], "RPBE": [-0.44, 0.75, 5.6, 7.0, 8.0], "bonds_at_the_saddle": "C–H 1.66 Å", "log10_prefactor": 13.7}, {"step": "2 C* → C2*", "times": "12", "rev-vdW-DF2": [-0.29, 1.16, 1.1, 3.2, 4.8], "r²SCAN+rVV10": [-1.29, 0.87, 4.3, 5.9, 7.0], "optB88-vdW": [-0.31, 1.18, 0.9, 3.1, 4.6], "RPBE": [-0.58, 1.06, 2.2, 4.2, 5.5], "bonds_at_the_saddle": "C–C 1.90 Å", "log10_prefactor": 13.5}, {"step": "C2* + CH* → CHCC*", "times": "12", "rev-vdW-DF2": [-0.15, 0.91, 3.1, 4.8, 6.0], "r²SCAN+rVV10": [-0.31, 0.83, 3.9, 5.5, 6.6], "optB88-vdW": [-0.1, 0.93, 2.9, 4.6, 5.9], "RPBE": [-0.17, 0.92, 3.0, 4.7, 5.9], "bonds_at_the_saddle": "C–C 2.19 Å", "log10_prefactor": 12.8}]}]}, "competing_reactions": {"fastest_steps_of_each_reactant_and_ligand": {"Co(acac)3*": [{"step": "Co(acac)3* → Co(CH3C(O)CHC(CH2)O)(acac)2* + H*, with no saddle by assumption", "note": "Many starts of Co(acac)3* fell apart as they relaxed on the learned potential PET-MAD, so the simulation lets it split and rejoin with no saddle, beside any path that has one. DFT didn't test that.", "reaction_energy_eV": {"rev-vdW-DF2": -0.24, "r²SCAN+rVV10": -0.44, "optB88-vdW": -0.18, "RPBE": -0.1}}, {"step": "Co(acac)3* → Co(acac)2* + acac*", "values": "as above"}, {"step": "Co(acac)3* → Co(CH3C(O)CHC(CH2)O)(acac)2* + H*", "rev-vdW-DF2": [-0.24, 0.61, 7.1, 8.0, 8.7], "r²SCAN+rVV10": [-0.44, 0.97, 3.2, 4.8, 6.0], "optB88-vdW": [-0.18, 0.68, 6.4, 7.5, 8.2], "RPBE": [-0.1, 0.85, 4.5, 5.9, 6.9], "bonds_at_the_saddle": "C–H 1.46 Å", "log10_prefactor": 13.4}, {"step": "Co(acac)3* → Co(acac)3(g)", "rev-vdW-DF2": [2.61, 2.61, -7.3, -2.3, 1.2], "r²SCAN+rVV10": [3.41, 3.41, -15.9, -9.4, -4.8], "optB88-vdW": [2.55, 2.55, -6.7, -1.8, 1.6], "RPBE": [-1.96, 0.0, 13.0, 13.1, 13.1], "log10_prefactor": 20.6}], "(CH3)3CNH2*": [{"step": "(CH3)3CNH2* → (CH3)3CNH2(g)", "rev-vdW-DF2": [1.14, 1.14, 5.8, 7.7, 9.1], "r²SCAN+rVV10": [1.28, 1.28, 4.3, 6.5, 8.0], "optB88-vdW": [1.21, 1.21, 5.0, 7.1, 8.5], "RPBE": [0.12, 0.12, 13.0, 13.1, 13.1], "log10_prefactor": 17.7}, {"step": "(CH3)3CNH2* → CH3C(CH2)(CH3)NH2* + H*", "values": "as above"}], "acac*": [{"step": "acac* → CH3C(O)CHC(CH2)O* + H*", "values": "as above"}]}, "the_precursor_alone": {"about": "One dose and purge of the precursor on the clean face at 400 °C, in rev-vdW-DF2's simulation.", "gases_given_off_less_taken_up_per_nm2": {"H2(g)": 14, "CO(g)": 7.7, "Co(acac)3(g)": -1.3, "CO2(g)": 0.089}, "left_on_each_nm2": {"C*": 12, "C2*": 0.11}, "one_of_its_routes": "Co(acac)3(g) → Co(s) + 6 CO(g) + 21/2 H2(g) + 9 C*", "steps": [{"step": "Co(acac)3(g) → Co(acac)3*", "values": "as above"}, {"step": "Co(acac)3* → Co(acac)2* + acac*", "values": "as above"}, {"step": "Co(acac)2* → Co(CH3C(O)CHC(CH2)O)(acac)* + H*", "values": "as above"}, {"step": "Co(CH3C(O)CHC(CH2)O)(acac)* → Co(acac)* + CH3C(O)CHC(CH2)O*", "values": "as above"}, {"step": "Co(acac)* → Co(CH3C(O)CHC(CH2)O)* + H*", "values": "as above"}, {"step": "Co(CH3C(O)CHC(CH2)O)* → Co* + CH3C(O)CHC(CH2)O*", "values": "as above"}, {"step": "acac* → CH3C(O)CHC(CH2)O* + H*", "values": "as above"}, {"step": "CH3C(O)CHC(CH2)O* → CH2C(O)CHC(CH2)O* + H*", "times": "3", "values": "as above"}, {"step": "CH2C(O)CHC(CH2)O* → CH2C(O)CHC(CH)O* + H*", "times": "3", "values": "as above"}, {"step": "CH2C(O)CHC(CH)O* → CH2C(O)CHC(C)O* + H*", "times": "3", "values": "as above"}, {"step": "CH2C(O)CHC(C)O* → CC(O)CHCO* + CH2*", "times": "3", "values": "as above"}, {"step": "CC(O)CHCO* → OCCHCO* + C*", "times": "3", "values": "as above"}, {"step": "OCCHCO* → CHCO* + CO*", "times": "3", "rev-vdW-DF2": [-0.78, 0.45, 9.2, 10.0, 10.6], "r²SCAN+rVV10": [-0.72, 0.51, 8.6, 9.5, 10.1], "optB88-vdW": [-0.73, 0.47, 8.9, 9.8, 10.4], "RPBE": [-0.91, 0.27, 11.1, 11.5, 11.9], "bonds_at_the_saddle": "C–C 1.73 Å", "log10_prefactor": 13.9}, {"step": "CHCO* → CO* + CH*", "times": "3", "rev-vdW-DF2": [-0.47, 0.44, 8.9, 9.7, 10.2], "r²SCAN+rVV10": [-0.01, 0.66, 6.5, 7.7, 8.5], "optB88-vdW": [-0.53, 0.42, 9.1, 9.8, 10.3], "RPBE": [-0.51, 0.37, 9.6, 10.3, 10.7], "bonds_at_the_saddle": "C–C 1.76 Å", "log10_prefactor": 13.5}, {"step": "CO* → CO(g)", "times": "6", "rev-vdW-DF2": [1.79, 1.79, -2.8, 0.4, 2.6], "r²SCAN+rVV10": [1.69, 1.69, -1.8, 1.2, 3.3], "optB88-vdW": [1.71, 1.71, -2.0, 1.0, 3.2], "RPBE": [1.22, 1.22, 3.2, 5.3, 6.8], "log10_prefactor": 16.1}, {"step": "CH2* → CH* + H*", "times": "3", "values": "as above"}, {"step": "CH* → C* + H*", "times": "6", "values": "as above"}, {"step": "2 H* → H2*, with no saddle by assumption", "times": "21/2", "note": "Many starts of H2* fell apart as they relaxed on the learned potential PET-MAD, so the simulation lets it split and rejoin with no saddle, beside any path that has one. DFT didn't test that.", "reaction_energy_eV": {"rev-vdW-DF2": 0.81, "r²SCAN+rVV10": 0.94, "optB88-vdW": 0.78, "RPBE": 0.78}}, {"step": "H2* → H2(g)", "times": "21/2", "rev-vdW-DF2": [0.29, 0.29, 11.6, 12.0, 12.3], "r²SCAN+rVV10": [0.34, 0.34, 11.0, 11.6, 11.9], "optB88-vdW": [0.22, 0.22, 12.4, 12.7, 12.9], "RPBE": [0.02, 0.02, 13.0, 13.1, 13.1], "log10_prefactor": 14.6}, {"step": "Co* → Co(s)", "values": "as above"}]}, "by_thermodynamics": {"about": "Each reactant's most favourable overall reaction by itself or with the film, whatever its rate, among the calculated solids and this network's gases, by rev-vdW-DF2's free energy at 300 °C.", "Co(acac)3": {"reaction": "Co(acac)3(g) → Co(s) + 27/4 C(s) + 3 CO2(g) + 21/4 CH4(g)", "electronic energy, and free energy at 200, 300 and 400 °C with each gas at 1 bar, in eV": {"rev-vdW-DF2": [-3.37, -8.51, -9.47, -10.42], "r²SCAN+rVV10": [-2.88, -8.03, -8.99, -9.93], "optB88-vdW": [-3.19, -8.34, -9.3, -10.24], "RPBE": [-4.44, -9.58, -10.55, -11.49]}, "agreement": "The functionals agree on the sign at 300 °C, where they differ by up to 1.56 eV, or 16% of its mean size."}, "(CH3)3CNH2": {"reaction": "(CH3)3CNH2(g) → 5/4 C(s) + 1/2 N2(g) + 11/4 CH4(g)", "electronic energy, and free energy at 200, 300 and 400 °C with each gas at 1 bar, in eV": {"rev-vdW-DF2": [-0.53, -2.19, -2.48, -2.77], "r²SCAN+rVV10": [-0.49, -2.15, -2.44, -2.73], "optB88-vdW": [-0.62, -2.29, -2.58, -2.87], "RPBE": [-0.92, -2.58, -2.88, -3.17]}, "agreement": "The functionals agree on the sign at 300 °C, where they differ by up to 0.44 eV, or 17% of its mean size."}}, "decomposition_in_the_gas": {"method": "Single points in Gaussian bases in our DFT code, on PBE0-D3(BJ) structures, for the single steps that a search with the learned potential OrbMol-v2 found likeliest. Saddles have transition-state theory's rates, and bonds that break without one a ceiling, from rejoining at every collision. The rates are for 10 Pa of the vapour in 100 Pa of N2, and are forward ones alone, so less is lost where the products rejoin. Surfaces, chains and routes of several steps aren't counted, and can be far faster. Against 5 measured rates of silanes' and aluminium alkyls' eliminations at high pressure, the rates were off by a mean factor of 18.1 in ωB97M-V, 19.8 in PBE0-D3(BJ) and 86.0 in r²SCAN-D4. As free-energy barriers, in ωB97M-V, 8 differences between them of over 0.2 eV (0.68 on average) were 29% off, and 100% had the right sign. So ωB97M-V missed our pass mark (tenfold, with differences under 50% off and 85% right in sign). No transition metal's rate was checked, nor the slowing at low pressure. These rates aren't in the simulation.", "Co(acac)3": {"fastest_at_400_°C": "Co(acac)3 → Co(acac)2 + acac", "doubts": ["Some of these results are doubtful; see the notes after them."], "log10 of a ceiling on the calculated channels' forward rate per second at 200, 300 and 400 °C": {"ωB97M-V": [3.7, 6.5, 6.8], "PBE0-D3(BJ)": [6.1, 6.8, 6.8], "r²SCAN-D4": [-4.1, 0.7, 4.1], "ωB97M(2)": [-4.9, 0.1, 3.5]}, "notes_on_the_results": {"doubts": ["The fastest channel, Co(acac)3 → Co(acac)2 + acac, needs a change of spin, so its real rate may be lower by many powers of ten."]}}, "(CH3)3CNH2": {"fastest_at_400_°C": "(CH3)3CNH2 → CH3C(CH3)NH2 + CH3", "log10 of a ceiling on the calculated channels' forward rate per second at 200, 300 and 400 °C": {"ωB97M-V": [-17.9, -11.6, -7.0], "PBE0-D3(BJ)": [-16.1, -9.9, -5.6], "r²SCAN-D4": [-13.8, -7.9, -3.9], "ωB97M(2)": [-18.6, -12.3, -7.6], "CCSD(T)": [-18.3, -11.8, -7.1]}}}}, "simulated_growth": {"about": "Simulated every 25 °C. Growth is the metal's atoms a nm² in the last cycle, and counts from 0.15. It's unlimited, as in chemical vapour deposition, if it's over 30 or if a dose of the precursor by itself still deposits over a quarter as much after 200 to 1,900 s of it, on the shared steps, which lack any traps or routes that this cycle's add. That deposit may then still be changing, by tenfold or more. What one reactant deposits otherwise is named at about that share, and etching is a net loss of the metal. Such rates assume an endless supply of gas. Self-limited growth needn't be saturated, since the cycle may clear the residues that stop a reactant by itself. A window is where growth is self-limited, the metal's share of the deposit is within 9 at.% of the film's, the precursor doesn't go on depositing with its residues, and no foreign solid is named. One is named only if it's favoured at the end of every dose (in unlimited growth, of the precursor's), among the elements and the incomplete set of compounds, nearly all binary, that were calculated. The face also has to hold over one atom a nm² of each of its foreign elements, even if only in whole ligands, so a solid may be favoured within a window too. Of several, the one that gains most for each of its atoms is named, though another may be more stable. All four functionals put every checked deposition from a halide, a carbonyl or RuO4 too far uphill, by about half of its enthalpy's mean size, so a lack of growth, or etching, may be false even where they agree.", "doubt": "With no Hubbard U, rev-vdW-DF2 forms CoO from its elements with a static energy of -1.58 eV, 32% less in size than r²SCAN+rVV10's -2.33, so it may miss an oxide. As the precursor lands, a ligand already lets go of much of its hold on the metal, so its binding includes that, and its first barriers aren't those of the whole molecule. Whether a search finds such a form is partly chance, and can make similar precursors' binding differ by over 2 eV. The precursor's carbon has no sink in the model's main runs, so any that stays shuts the face, and limits the growth by assumption. A lack of deposition by the precursor alone, or a window's upper end, is therefore no sign that it's stable. In the other limit, if its carbon can also become graphite with no barrier, which may be too easy, the precursor alone first goes on depositing at 175 °C in rev-vdW-DF2. Only bare C atoms and chains become graphite, so any other fragments can jam the face, and delay that by over 100 K. Near or below the simulated amounts of C*, DFT's layers rebuild the face or react, so their saturation is unsure, and a real face may go on reacting.", "rev-vdW-DF2": {"outcomes": {"50 to 650 °C": "no growth of Co, with solid C favoured"}, "°C": [100, 150, 200, 250, 300, 350, 400], "Co in a cycle": [0, 0, 0, 0, 0, 0, 0], "Co from the precursor alone, with no sink for its carbon": [0, 0.0053, 0, 0, 0, 0, 0], "Co from the precursor alone, if its residues can form solids, and its carbon graphite, with no barrier": [0, 0.031, 1.4, 28, 280, 1900, 8900], "C left in broken ligands by its first dose": [12, 11, 11, 14, 13, 12, 12], "at_400_°C_where_the_cycles_give_no_growth": {"left_on_each_nm2": {"C*": 14}}}, "r²SCAN+rVV10": {"outcomes": {"50 to 650 °C": "no growth of Co, with solid C favoured"}, "°C": [100, 150, 200, 250, 300, 350, 400], "Co in a cycle": [0, 0, 0, 0, 0, 0, 0], "Co from the precursor alone, with no sink for its carbon": [0.014, 0.0075, 0, 0, 0, 0, 0], "Co from the precursor alone, if its residues can form solids, and its carbon graphite, with no barrier": [0.014, 0.025, 0.29, 2.1, 17, 21, 8.3], "C left in broken ligands by its first dose": [5.4, 10, 12, 12, 11, 10, 9.0], "at_400_°C_where_the_cycles_give_no_growth": {"left_on_each_nm2": {"C2*": 4.1, "C*": 0.99, "CHCC*": 0.35}}}, "optB88-vdW": {"outcomes": {"50 to 650 °C": "no growth of Co, with solid C favoured"}, "°C": [100, 150, 200, 250, 300, 350, 400], "Co in a cycle": [0, 0, 0, 0, 0, 0, 0], "Co from the precursor alone, with no sink for its carbon": [0, 0, 0, 0, 0, 0, 0], "Co from the precursor alone, if its residues can form solids, and its carbon graphite, with no barrier": [0.0068, 0.15, 5.7, 88, 420, 65, 2.2], "C left in broken ligands by its first dose": [11, 11, 12, 12, 11, 10, 12], "at_400_°C_where_the_cycles_give_no_growth": {"left_on_each_nm2": {"C*": 14}}}, "RPBE": {"outcomes": {"50 to 650 °C": "no growth of Co"}, "°C": [100, 150, 200, 250, 300, 350, 400], "Co in a cycle": [0, 0, 0, 0, 0, 0, 0], "Co from the precursor alone, with no sink for its carbon": [0, 0, 0, 0, 0, 0, 0], "Co from the precursor alone, if its residues can form solids, and its carbon graphite, with no barrier": [0, 0, 0, 0, 0, 0, 0], "C left in broken ligands by its first dose": [0, 0, 0, 0, 0, 0, 0], "at_400_°C_where_the_cycles_give_no_growth": {"left_on_each_nm2": {}}}, "rev-vdW-DF2, if every adsorbate crowds every other": {"50 to 650 °C": "no growth of Co, with solid C favoured"}}, "one_simulated_cycle": {"about": "Cycle 100 of rev-vdW-DF2's simulation at 400 °C, on each nm². Only the largest amounts are given.", "doses": [{"dose": "Co(acac)3", "gases_given_off_less_taken_up": {}, "left_after_its_purge": {"C*": 14}}, {"dose": "(CH3)3CNH2", "gases_given_off_less_taken_up": {}, "left_after_its_purge": {"C*": 14}}]}, "simulated_window_up_to_400_°C": {"rev-vdW-DF2": "none", "r²SCAN+rVV10": "none", "optB88-vdW": "none", "RPBE": "none", "agreement": "No functional has one.", "rev-vdW-DF2, if every adsorbate crowds every other": "none", "rev-vdW-DF2, if the steps whose tops weren't found have no barrier": "none"}}